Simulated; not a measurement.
{"property": "core-level binding energies and their shifts (XPS)", "surface": "hydroxylated α-Al₂O₃(0001), with 15.3 bridging OH per nm²", "species": "SiH2(NEt2)2 (bis(diethylamino)silane), adsorbed whole. No atom of it is within bonding distance of the surface, and it has no ordinary hydrogen bond.", "structure_from": "r²SCAN+rVV10 in our DFT code relaxed it, after a search with a learned potential. It's the lowest structure found in which the adsorbate stays whole, and its reactions, which may lead lower, weren't searched for. In that functional it lies at -0.84 eV from the clean slab and the free adsorbate.", "series": ["Core levels after adsorption of the disubstituted silanes, SiH2X2, on hydroxylated α-Al₂O₃(0001), with 15.3 bridging OH per nm², changing the group X", "Core levels after adsorption of SiH2(NEt2)2 on hydroxylated crystalline oxides, changing the oxide", "Core levels after adsorption of SiH2(NEt2)2 on the metals, nitrides and oxides that meet in selective deposition, changing the surface", "Core levels after adsorption of SiH2(NEt2)2 on α-Al₂O₃(0001), changing how the surface is ended"], "slab": "The slab was cut from the bulk crystal, with 4 Al–O₃–Al layers, of which the lowest is held. Each outer Al was replaced by three H. Its back is bare and relaxed. Here its cell has 49 Al, 84 O, 43 H, Si, 8 C and 2 N in all, on 1.37 nm², which makes 0.73 of the added species per nm².", "definition": "A binding energy is the energy that takes one electron out of that atom's core shell, with the other electrons relaxed and the nuclei held, as in the main line of an X-ray photoelectron spectrum (XPS). It counts from the clean face's vacuum level, with the substrate's own lines held where they are on the clean face, as spectra are aligned in practice. A measured spectrum counts from the sample's Fermi level, and so lies several eV lower, so it's the distances between the lines here, the substrate's included, that compare with one. A shift is this line less the other, so that a positive one is a higher binding energy. Its initial-state part is the change in the depth of the shell's Kohn–Sham level without a hole, and its final-state part is the rest, which is negative where the hole is better screened. Satellites, multiplets and vibrations are left out.", "method": "Plane-wave PAW DFT in VASP 6.6.1, in r²SCAN, HSE06 and PBEsol, all on that one structure, with a cutoff of 450 eV, real-space projectors, Gaussian smearing of 0.05 eV, the Γ point, and the Coulomb kernel cut off across the vacuum. The PAW files are Al_GW, O, H, Si_GW, C and N_GW. Each energy is the difference of two self-consistent total energies, with and without the hole (ΔSCF). The hole is spherical and has no spin, and the rest of the core is frozen. The runs have no spin. The electron leaves the slab. Our own classical correction turns the thin slab, with a hole in every cell, into a thick solid with one hole. It treats the hole as a charge in a layered dielectric (after Komsa and Pasquarello, Phys. Rev. Lett. 110, 095505, 2013), whose permittivity is the slab's own answer to a field in r²SCAN. With a hole the bands' fillings are held, with few or no empty bands, so VASP's warnings of too few bands and of their order are expected. The energy is minimised until a step gains under 3 meV, or for at most 16 steps (twice, if those still gain over 30), in PBEsol from the ground state's orbitals, and then in each other functional from the last one's. That aims at the state which grows out of the ground state, though where the hole pulls an empty level down, electrons can drift into it. Charges are Bader's, from critic2, and count the hole's own. They're only a rough guide to a shift, since a hole makes its atom's basin swell, and the border between two atoms of one element moves easily. So a species' gain of Bader electrons overstates what the hole draws from the slab, most of all where its atom is bonded to the surface. A bond here is a distance within about 0.4 Å of the sum of two covalent radii.", "scale": "The calculation gives only differences, so each functional is made to match one measured line of each element, which no shift depends on: Si 2p3/2 at 107.1 eV in SiH4 gas (our estimate from the 107.3 eV that Ozaki et al., 2016 give for Si 2p, which we take for the doublet's centre); N 1s at 405.52 eV in NH3 gas (as given by Jana and Herbert, 2023); C 1s at 290.84 eV in CH4 gas (as given by Wang and Chong, 2025); Al 2p3/2 at 72.7 eV from the Fermi level in aluminium (as given by Preobrajenski et al., 2021), with HSE06 made to match r²SCAN on AlCl3 gas instead; O 1s at 539.9 eV in H2O gas (as given by Ozaki et al., 2016). ", "known_errors": "Our lab check was on OH, water and small molecules on oxides, half of them on TiO₂. r²SCAN missed 14 measured shifts between two lines of one element in one sample by 0.30 eV on average, or 11% of their mean size (HSE06 by 0.31 eV and PBEsol by 0.29 eV), and by 1.1 at most, and had the right sign in 14 of the 14 of 0.2 eV or more. It missed 4 distances between lines of unlike elements by 0.34 eV on average, or 0.16% (HSE06 by 0.26 eV and PBEsol by 0.53 eV), and by 0.5 at most. That met our own marks. It had no case like this one, with such a species on this sort of substrate, so these values' errors may be larger. The scale of Al is set in a metallic crystal, and carries over to other materials less well. On such scales r²SCAN's binding energies of gases were off from measurements by -0.1 to +0.1 eV for Sn, -1.2 to -0.3 eV for Ti, -1.1 to -0.3 eV for Cr, +0.3 to +0.4 eV for Fe and +0.2 to +0.9 eV for Co (at most 0.3%), and no other element was tested. A distance between such a line and another element's has that error too, and shifts between like compounds should be surer. On the molecules by which we chose the PAW files, r²SCAN's shifts differed on average from those of all-electron PySCF, whose whole core relaxes, by 0.18 eV for Si (7%; 6 molecules; 0.11 eV in the final-state part alone), 0.04 eV for N (1%; 8 molecules; 0.02 eV in the final-state part alone), 0.05 eV for C (1%; 10 molecules; 0.03 eV in the final-state part alone), 0.15 eV for Al (6%; 6 molecules; 0.09 eV in the final-state part alone) and 0.03 eV for O (2%; 8 molecules; 0.05 eV in the final-state part alone). In tests on a few insulators and semiconductors, a line moved by 0.03 eV on average and 0.16 at most with the holes twice as far apart, at the same coverage (21 holes, in PBEsol); by 0.03 eV on average and 0.10 at most with a thicker slab (9 holes, in PBEsol); by 0.01 eV on average and 0.08 at most with a finer k-mesh (15 holes, in PBEsol); by 0.03 eV on average and 0.13 at most with a cutoff of 600 eV and exact projectors (9 holes, in r²SCAN). Between our thin slabs of one compound, the distance of the substrate's own lines from each other varies by up to about 0.4 eV (0.7 in SrTiO₃). No shift of a surface species from a free molecule was checked against measurements, and such a one also has the error of the face's vacuum level. The lines are for this coverage, and include the field of the species in the other cells. In three PBEsol tests outside metals, a quarter of the coverage moved a line by 0.14 to 0.37 eV, or 14 to 27% of the species' change to the vacuum level. A line also depends on its structure: bonds 0.02 Å shorter moved one molecule's Hf 4f by 0.22 eV.", "substrate": {"about": "Its own lines are of a hole on one atom near the clean slab's middle, which is only 4 Å under its outermost atoms, moved by their initial-state shifts to the mean of that element's atoms there.", "binding_energy_eV": {"Al 2p3/2": {"r²SCAN": 77.52, "HSE06": 77.42, "PBEsol": 77.28}, "O 1s": {"r²SCAN": 534.24, "HSE06": 534.16, "PBEsol": 534.34}}, "standard_deviation_of_those_atoms'_levels_in_r²SCAN_eV": {"Al": 0.13, "O": 0.04}, "electronic_permittivity_in_the_slab's_middle_in_r²SCAN": 3.2, "change_of_the_vacuum_level_from_the_clean_face's_in_r²SCAN_eV": 0.32}, "lines": [{"line": "Si 2p3/2", "atom": "Si1", "which_is": "Si in SiH2(NEt2)2 (which has no bond to the surface), bonded to 2 H and 2 N", "atoms_like_it_with_itself": 1, "bond_lengths_ang": {"H": [1.48, 1.49], "N": [1.72, 1.72]}, "height_over_the_clean_face's_outermost_heavy_atom_ang": 4.9, "binding_energy_eV": {"r²SCAN": 105.34, "HSE06": 105.39, "PBEsol": 105.25}, "shifts": [{"from": "free SiH2(NEt2)2's Si bonded to 2 H and 2 N", "eV": {"r²SCAN": -0.78, "HSE06": -0.77, "PBEsol": -0.81}, "initial-state_part_in_r²SCAN_eV": -0.18, "final-state_part_in_r²SCAN_eV": -0.6}], "in_r²SCAN": {"bader_charge_without_and_with_the_hole_e": [2.86, 2.44], "species'_gain_of_bader_electrons_with_the_hole": 0.05, "correction_for_the_hole's_images_already_included_eV": 2.82}}, {"line": "N 1s", "atom": "N2", "which_is": "N in SiH2(NEt2)2 (which has no bond to the surface), bonded to 2 C and Si", "atoms_like_it_with_itself": 2, "bond_lengths_ang": {"C": [1.46, 1.46], "Si": [1.72]}, "height_over_the_clean_face's_outermost_heavy_atom_ang": 4.2, "binding_energy_eV": {"r²SCAN": 402.68, "HSE06": 402.71, "PBEsol": 402.8}, "shifts": [{"from": "free SiH2(NEt2)2's N bonded to 2 C and Si", "eV": {"r²SCAN": -0.86, "HSE06": -0.86, "PBEsol": -0.9}, "initial-state_part_in_r²SCAN_eV": -0.17, "final-state_part_in_r²SCAN_eV": -0.69}], "in_r²SCAN": {"bader_charge_without_and_with_the_hole_e": [-1.56, -1.34], "species'_gain_of_bader_electrons_with_the_hole": 0.06, "correction_for_the_hole's_images_already_included_eV": 2.75}}, {"line": "C 1s", "atom": "C3", "which_is": "C in SiH2(NEt2)2 (which has no bond to the surface), bonded to 2 H, N and C", "atoms_like_it_with_itself": 4, "bond_lengths_ang": {"H": [1.1, 1.1], "N": [1.46], "C": [1.53]}, "height_over_the_clean_face's_outermost_heavy_atom_ang": 3.1, "binding_energy_eV": {"r²SCAN": 290.08, "HSE06": 290.11, "PBEsol": 290.06}, "shifts": [{"from": "free SiH2(NEt2)2's C bonded to 2 H, N and C", "eV": {"r²SCAN": -1.08, "HSE06": -1.08, "PBEsol": -1.13}, "initial-state_part_in_r²SCAN_eV": -0.19, "final-state_part_in_r²SCAN_eV": -0.89}], "in_r²SCAN": {"bader_charge_without_and_with_the_hole_e": [0.38, -0.75], "species'_gain_of_bader_electrons_with_the_hole": 0.06, "range_of_the_like_atoms'_initial-state_shifts_from_this_one_eV": [-0.04, 0.04], "correction_for_the_hole's_images_already_included_eV": 2.66}}, {"line": "C 1s", "atom": "C4", "which_is": "C in SiH2(NEt2)2 (which has no bond to the surface), bonded to 3 H and C", "atoms_like_it_with_itself": 4, "bond_lengths_ang": {"H": [1.09, 1.09, 1.09], "C": [1.53]}, "height_over_the_clean_face's_outermost_heavy_atom_ang": 3.2, "binding_energy_eV": {"r²SCAN": 289.24, "HSE06": 289.26, "PBEsol": 289.22}, "shifts": [{"from": "free SiH2(NEt2)2's C bonded to 3 H and C", "eV": {"r²SCAN": -0.96, "HSE06": -0.95, "PBEsol": -1.01}, "initial-state_part_in_r²SCAN_eV": -0.13, "final-state_part_in_r²SCAN_eV": -0.83}], "in_r²SCAN": {"bader_charge_without_and_with_the_hole_e": [0.02, -1.1], "species'_gain_of_bader_electrons_with_the_hole": 0.06, "range_of_the_like_atoms'_initial-state_shifts_from_this_one_eV": [0.0, 0.16], "correction_for_the_hole's_images_already_included_eV": 2.67}}], "agreement_of_the_functionals": {"shifts_whose_sign_they_agree_on": 4, "shifts_whose_sign_they_disagree_on": 0, "their_mean_span": "0.05 eV, or 5% of the shifts' mean size"}, "structure": {"about": "In Å, with z along the outward normal. The atoms with lines are numbered, and the rest of the species and the slab's nearest atoms follow.", "cell_ang": [[12.576, 0.0, 0.0], [-6.288, 10.891, 0.0], [0.0, 0.0, 23.0]], "atoms": ["Si1 0.00 0.00 0.00", "N2 -0.63 1.42 -0.74", "C3 0.08 2.04 -1.85", "C4 -2.93 1.65 -1.72", "H -0.73 -0.12 1.28", "H 1.46 0.25 0.11", "C -2.15 -2.60 -1.76", "C -1.25 -2.44 -0.54", "N -0.11 -1.55 -0.74", "C 0.84 -1.95 -1.78", "C 1.47 -3.32 -1.53", "H -2.60 -1.64 -2.03", "H -1.59 -2.98 -2.62", "H -2.96 -3.30 -1.53", "H -1.83 -2.04 0.30", "H -0.89 -3.43 -0.22", "H 0.37 -1.95 -2.77", "H 1.63 -1.19 -1.81", "H 0.74 -4.13 -1.64", "H 1.88 -3.37 -0.52", "H 2.29 -3.51 -2.23", "C -2.00 1.88 -0.53", "C 0.23 3.55 -1.72", "H -3.05 0.58 -1.92", "H -2.52 2.10 -2.62", "H -3.92 2.07 -1.51", "H -1.99 2.95 -0.28", "H -2.39 1.37 0.35", "H 1.08 1.59 -1.89", "H -0.40 1.82 -2.81", "H -0.74 4.06 -1.79", "H 0.68 3.82 -0.76", "H 0.86 3.94 -2.53", "H -4.05 1.89 -4.05", "H 0.47 0.32 -4.06", "H -3.16 -2.74 -4.05", "H 2.49 -2.40 -4.10", "H 0.00 -1.95 -4.92", "H 1.35 -4.32 -4.05", "H -0.45 5.01 -4.05", "H -1.98 -0.84 -4.08", "H -2.92 3.84 -4.08", "H -0.90 2.72 -4.91", "H 1.61 2.24 -4.11", "O -1.65 2.10 -4.92", "O -0.75 -2.57 -4.92", "O 1.22 2.55 -4.93", "O 2.11 -2.12 -4.93", "O 0.29 0.09 -4.97", "O 1.94 5.20 -4.90", "O -3.31 -3.01 -4.96", "O -4.21 1.65 -4.96", "O -0.61 4.76 -4.96", "H -1.07 -5.52 -4.10", "O -2.38 -0.56 -4.92", "O 3.73 -4.13 -4.90", "O 1.18 -4.57 -4.96"]}, "run_times": ["the ground state of a slab in VASP, in PBEsol and then r²SCAN and then HSE06, with its answer to a field (187 atoms): 1,696 s on 16 vCPUs (Intel Xeon).", "a core hole of a slab in VASP, in PBEsol and then r²SCAN and then HSE06, 4 runs (187 atoms): 951 to 1,543 s each on 16 vCPUs (AMD EPYC, Intel Xeon)."]}